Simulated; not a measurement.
{"formula": "W2NiRh", "space_group": "Pmm2", "property": "orbital make-up of the electronic states", "method": {"name": "r²SCAN, with Löwdin's projections of the states", "program": "our DFT code", "known_error": "In our tests on 61 crystals, our DFT code and VASP agreed within 0.05 eV on a centre and 1 point on a share nine times in ten, but another choice of orbitals often changes a share by 10 to 60% of itself, and typically moves a centre by 0.1 eV, or by 0.3 for an early metal's d and 0.7 for a metal's p."}, "notes": ["Our DFT code projects the states on free atoms' orbitals, made orthogonal by Löwdin's method, and our own script averages over energy, so counts and shares are approximate.", "A shell's centre is the mean energy of the middle 80% of its filled states, over all its element's atoms, and its marks are the means around their 10% and 90% points. Its count includes its share of the bonds, so a formally empty shell has one too.", "Energies are from the Fermi level, and states are counted down to −12 eV, or −17 for W 5d. A shell may have gaps between its marks, so its centre is a mean and needn't be a level. Weight in a distant band can pull a mark far out, and the centre too.", "Densities of states are of both spins, and are converged to about 5%, except beside narrow peaks and in dips. Those at the Fermi level are averaged over about 0.1 eV, so beside a steep edge they take in its tail.", "The rest of the states lies in shells that aren't named, such as most elements' outer s, or in no orbital, as between the atoms. Most metals' empty p shells aren't projected on, so their neighbours' counts and shares take in part of that weight.", "These states are calculated without spin–orbit coupling, which would split W 5d."], "values": {"filled_shells": {"W 5d": {"electrons_per_atom": 5.0, "centre_eV": -2.84, "lower_mark_eV": -5.5, "upper_mark_eV": -0.6}, "Ni 3d": {"electrons_per_atom": 8.8, "centre_eV": -2.2, "lower_mark_eV": -3.9, "upper_mark_eV": -0.9}, "Rh 4d": {"electrons_per_atom": 8.2, "centre_eV": -3.51, "lower_mark_eV": -5.6, "upper_mark_eV": -1.2}}, "states_at_the_fermi_level_per_eV_per_atom": 0.64, "mean_states_per_eV_per_atom_in_ranges_from_the_fermi_level": {"−1.5 to 0 eV": 1.14, "−0.3 to 0 eV": 0.69, "0 to 0.3 eV": 0.6, "0 to 1.5 eV": 0.58}, "shares_at_the_fermi_level_percent": {"W 5d": 49, "Ni 3d": 25, "Rh 4d": 14, "the rest": 11}, "states_at_the_fermi_level_per_eV_per_atom_of_its_element": {"W 5d": 0.63, "Ni 3d": 0.65, "Rh 4d": 0.36}}, "structure": {"cell": {"a": 2.702, "b": 4.336, "c": 4.749}, "sites": [["W", "1a", 0, 0, 0], ["W", "1b", 0, 0.5, 0.3455], ["Ni", "1c", 0.5, 0, 0.4942], ["Rh", "1d", 0.5, 0.5, 0.8273]], "relaxed_in": "r²SCAN", "starting_structure": "a calculated one from the Alexandria database"}, "ground_state": {"method": "r²SCAN", "program": "our DFT code", "energy_above_hull_meV_per_atom": 107, "magnetic_order": "none"}, "notes_on_the_results": {"notes": ["Within 1.5 eV of the Fermi level the density of states, per eV and atom and averaged over about 0.1 eV, is highest (1.65) at −1.45 eV. Within 1.5 eV of the Fermi level it is lowest (0.37) at +1.05 eV."]}, "run_times": {"this_property": ["Our DFT code, r²SCAN single point with density of states (4 atoms, 832 k-points, 5,040-point k-mesh for the density of states): 70 s on 4 vCPUs (AMD EPYC)."]}}